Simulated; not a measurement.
{"formula": "Ta2Mo2O11", "space_group": "R-3m", "property": "Seebeck coefficient against doping and temperature", "of": {"carriers": "holes"}, "method": {"name": "Boltzmann equation at a constant relaxation time, on HSE06's bands with spin–orbit coupling, as our own script fitted them to its levels and r²SCAN's", "program": "The DFT code and BoltzTraP2 26.3.1", "known_error": "In our only tests with gaps over 1 eV in r²SCAN, on three oxides and TiCoSb, whose gaps reach 2.2 eV, it fell short of all 14 measured coefficients, typically by a third. Our checks add no k-points between the lines that a note describes, so a value can occasionally be off by several times what they show, above all where many bands cross near an edge, as in a supercell."}, "notes": ["Each mass is that of one parabolic band with as many holes and the same conductivity or Seebeck coefficient.", "The values without an axis are for grains of all orientations side by side.", "While one sign of carrier conducts, the coefficient depends on how the relaxation time changes with energy, and not on its length. The second set of values has scattering in proportion to the density of states, which in doped crystals missed measurements by more, nearly always falling short, and sometimes had the wrong sign.", "Doping only moves the Fermi level in the static crystal's bands, which is crude at 10²¹ per cm³. Phonon drag and polarons are left out, and whether the crystal can be so doped or so heated isn't calculated.", "The remaining notes are on the crystal's structure and ground state.", "In a wide-gap oxide of Ti, V, Nb, Ta, Mo or W, the gap in r²SCAN+rVV10 is typically 0 to 15% below the measured edge of absorption, by our tests.", "With spin–orbit coupling a gap in r²SCAN+rVV10 is usually too narrow, so it needn't be nearer the real one than the gap without."], "caution": "Some of these results are doubtful; see the notes after them.", "structure": {"cell": {"a": 5.639, "c": 24.921}, "sites": [["Ta", "6c", 0, 0, 0.127], ["Mo", "6c", 0, 0, 0.3842], ["O", "6c", 0, 0, 0.3159], ["O", "9d", 0.5, 0, 0.5], ["O", "18h", 0.1615, 0.8385, 0.0751]], "relaxed_in": "r²SCAN+rVV10", "starting_structure": "a calculated one from the Materials Project"}, "values": {"net_doping_per_cm3": [1e+18, 1e+19, 1e+20, 1e+21], "seebeck_coefficient_microvolt_per_K": {"300 K": [767, 569, 374, 190], "600 K": [827, 629, 430, 231], "900 K": [850, 652, 453, 253]}, "seebeck_coefficient_with_scattering_by_density_of_states_microvolt_per_K": {"300 K": [668, 470, 278, 135], "600 K": [799, 601, 404, 219], "900 K": [841, 642, 444, 249]}, "seebeck_coefficient_by_axis_microvolt_per_K": {"a": {"300 K": [766, 568, 372, 190], "600 K": [827, 629, 430, 232], "900 K": [849, 650, 452, 252]}, "c": {"300 K": [793, 594, 394, 184], "600 K": [823, 624, 425, 224], "900 K": [869, 670, 472, 276]}}, "conductivity_over_relaxation_time_1e18_per_ohm_m_s": {"300 K": [0.009, 0.09, 0.89, 8.3], "600 K": [0.0074, 0.073, 0.73, 7.1], "900 K": [0.0063, 0.063, 0.63, 6.1]}, "conductivity_over_relaxation_time_by_axis_1e18_per_ohm_m_s": {"a": {"300 K": [0.013, 0.13, 1.3, 12], "600 K": [0.01, 0.1, 1.0, 10], "900 K": [0.0089, 0.089, 0.89, 8.6]}, "c": {"300 K": [0.0014, 0.014, 0.14, 1.5], "600 K": [0.0012, 0.012, 0.12, 1.1], "900 K": [0.001, 0.01, 0.1, 0.99]}}, "fermi_level_below_the_valence_band_top_eV": {"300 K": [-0.16, -0.1, -0.04, 0.03], "600 K": [-0.38, -0.26, -0.14, -0.01], "900 K": [-0.62, -0.44, -0.26, -0.07]}, "conductivity_mass_in_electron_masses": {"300 K": [3.1, 3.1, 3.2, 3.4], "600 K": [3.8, 3.8, 3.8, 4.0], "900 K": [4.5, 4.5, 4.5, 4.6]}, "seebeck_mass_in_electron_masses": {"300 K": [8.3, 8.3, 8.5, 8.8], "600 K": [6.6, 6.6, 6.6, 6.3], "900 K": [5.3, 5.3, 5.2, 5.0]}, "highest_power_factor_over_relaxation_time_1e10_W_per_m_K2_s": {"300 K": 30, "600 K": 38, "900 K": 39}, "doping_at_that_power_factor_per_cm3": {"300 K": 1e+21, "600 K": 1e+21, "900 K": 1e+21}, "seebeck_coefficient_at_that_power_factor_microvolt_per_K": {"300 K": 190, "600 K": 231, "900 K": 253}, "gap_of_these_bands_eV": 3.94}, "ground_state": {"method": "r²SCAN+rVV10", "program": "dft", "energy_above_hull_meV_per_atom": 16, "magnetic_order": "none"}, "notes_on_the_results": {"notes": ["The bands are r²SCAN's, corrected by a fit to HSE06's own levels at 35 k-points. Near the edges the fit misses a point that is left out of it by about 3 meV, on average.", "The bands have a gap of 3.94 eV, against a gap of 2.98 eV in r²SCAN with spin–orbit coupling.", "Within 0.3 eV of their top, the valence bands have maxima at the zone-boundary point k = (0, 0, 1.5) (one valley), at the zone-boundary point k = (0, 0, 1.5) (one valley, 0.05 eV lower), at the zone-boundary point k = (0, 0, 1.5) (one valley, 0.07 eV lower) and at a point near k = (0, 0.4, 0.45) (6 valleys, 0.30 eV lower). Here k is in the reciprocal axes of the conventional cell. Valleys with a barrier of under 15 meV between them count as one. Where two bands cross, the interpolation can make the crossing look like a valley.", "The sums count the calculated bands' states within 1.2 eV of the band edges, with BoltzTraP2's limit on the Fermi function's argument (fd._FD_XMAX) set to 60. For the second set, our script finds the mean squared velocity at each energy in bins of 0.005 meV, on up to eight randomly shifted k-meshes.", "BoltzTraP2 interpolated the bands from 326 k-points that symmetry leaves distinct, and misses further points near the edges by about 1 meV. The crystal's lattice planes lie up to 8.3 Å apart, so each k-point near a band edge was put on a line of 16 across the zone, at right angles to those planes. As a check, the sums were repeated with lines of half as many, and with a Fourier series that is smoother from one line to the next, each time with other random shifts. That changes the given tables of Seebeck coefficients and conductivities by 3% or less, with a coefficient's size taken as at least 86 μV/K and at most 500.", "The highest power factor is sought among the dopings of 10¹⁷ to 10²¹ per cm³ that give the coefficient the carriers' own sign, and leave the Fermi level within 0.5 eV of the gap. At 300, 600 and 900 K it is still rising at one of those limits."]}, "run_times": {"this_property": ["r²SCAN single point, 2 runs (15 atoms): 3 s (49 k-points) and 11 s (196 k-points) on 4 vCPUs (AMD EPYC).", "r²SCAN single point with band energies, 2 runs (15 atoms, 49 k-points): 5 s (bands at 7 k-points) and 8 s (bands at 35 k-points) on 4 vCPUs (AMD EPYC).", "r²SCAN+SOC single point with band energies, 7 runs (15 atoms, 49 k-points): from 8 s (bands at 5 k-points) to 1.7 min (bands at 102 k-points) on 16 vCPUs, summing to 4.3 min.", "Gaussian-process model of a hybrid's correction to the bands, 3 runs: 2 s each on 4 vCPUs (AMD EPYC), summing to 6 s.", "HSE06+SOC single point with band energies, 2 runs (15 atoms, 25 k-points, light settings): 96 s (bands at 12 k-points) and 1.9 min (bands at 18 k-points) on 16 vCPUs (AMD EPYC).", "BoltzTraP2, band interpolation and Boltzmann transport, 3 runs (15 atoms, 13 bands): from 17 s (206 irreducible k-points) to 24 s (326 irreducible k-points) on 4 vCPUs (AMD EPYC), summing to 64 s.", "BoltzTraP2, band interpolation and search for valleys (15 atoms, 13 bands, 129 irreducible k-points): 3 s on 4 vCPUs (AMD EPYC).", "Together these used 2.2 vCPU-hours."]}}